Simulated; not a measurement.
{"formula": "MgP4", "space_group": "P2_1/c", "property": "lattice thermal conductivity", "of": {"temperature_K": 300}, "method": {"name": "the phonons' Boltzmann equation with three-phonon, four-phonon and isotope scattering, and wave-like tunnelling between branches, on forces from r²SCAN", "program": "The DFT code, phono3py 4.13 and FourPhonon 1.3, with our own scripts for the force constants", "known_error": "In our test of r²SCAN near 300 K on 44 crystals that are bonded in three dimensions, it lay typically 13% above single crystals' measured values and 50% above polycrystals', and one in ten was off by a factor of 2."}, "notes": ["The conductivity is a mean over directions, for the perfect lattice as it is at 0 K, whether or not that survives to this temperature.", "The force constants were fitted to the forces in 142 randomly displaced supercells, with Born charges found by perturbation theory with r²SCAN.", "The strongest bonds set the cubic forces' share, which says little of a loosely held atom.", "The carriers' medians are weighted by the heat that each mode carries, and that of the free path needn't be the product of the other two. These medians follow whichever modes still carry the heat, so more scattering can raise them.", "Branches are counted from the lowest at each wavevector.", "The phonons' mesh has 847 wavevectors, and a listed mode's share of the heat is that of all its equivalent wavevectors together. The modes nearest Γ also stand for the longer waves that the mesh misses, so their shares, and those of the lowest frequencies, depend on the mesh.", "Tunnelling between branches is in the conductivity, and is left out of the shares of the heat and of the medians.", "The grains' walls are taken to scatter every phonon. The values by axis within one grain have the bulk crystal's tunnelling.", "An element's sites are numbered in the order in which the structure lists them.", "Wavevectors q are in the reciprocal axes of the conventional cell."], "values": {"conductivity_W_per_m_K": 7.7, "conductivity_by_axis_W_per_m_K": {"a": 6.7, "b": 7.8, "c": 8.8}, "principal_conductivities_W_per_m_K": [6.0, 7.8, 9.2], "isotopically_pure_conductivity_W_per_m_K": 7.7, "conductivity_in_100_nm_grains_W_per_m_K": 4.8, "conductivity_by_axis_within_one_100_nm_grain_W_per_m_K": {"a": 4.0, "b": 5.4, "c": 5.1}, "frequency_below_which_heat_is_carried_in_100_nm_grains_cm-1": {"50%": 95, "90%": 235}, "percent_of_heat_by_the_lowest_three_branches_in_100_nm_grains": 64, "lattice_thermal_diffusivity_mm2_per_s": 4.4, "isochoric_heat_capacity_MJ_per_m3_K": 1.76, "heat_carriers": {"median_free_path_nm": 49, "median_speed_km_per_s": 3.4, "median_lifetime_ps": 13, "percent_of_heat_capacity_that_carries_half_the_heat": 1.1}, "frequency_below_which_heat_is_carried_cm-1": {"50%": 72, "90%": 209}, "percent_of_heat_by_frequency_cm-1": {"0 to 50": 27, "50 to 100": 43, "100 to 150": 11, "150 to 200": 8, "200 to 250": 6, "250 to 300": 2, "over 300": 3}, "percent_of_heat_by_branch": {"1": 32, "2": 21, "3": 24, "4": 1, "5": 1, "6": 1, "7 to 30": 20}, "modes_that_carry_the_most_heat": [{"branch": 3, "at": "q = (0, 0, 1/7)", "equivalent_wavevectors": 2, "frequency_cm-1": 47, "speed_km_per_s": 7.3, "lifetime_ps": 70, "percent_of_heat": 4.8}, {"branch": 1, "at": "q = (1/11, 1/11, 0)", "equivalent_wavevectors": 4, "frequency_cm-1": 29, "speed_km_per_s": 3.3, "lifetime_ps": 160, "percent_of_heat": 3.6}, {"branch": 3, "at": "q = (0, 1/11, 1/7)", "equivalent_wavevectors": 4, "frequency_cm-1": 63, "speed_km_per_s": 7.0, "lifetime_ps": 20, "percent_of_heat": 2.1}, {"branch": 1, "at": "q = (1/11, 0, −1/7)", "equivalent_wavevectors": 2, "frequency_cm-1": 31, "speed_km_per_s": 3.8, "lifetime_ps": 120, "percent_of_heat": 2.0}, {"branch": 3, "at": "q = (1/11, 1/11, −1/7)", "equivalent_wavevectors": 4, "frequency_cm-1": 72, "speed_km_per_s": 7.0, "lifetime_ps": 18, "percent_of_heat": 1.7}, {"branch": 3, "at": "q = (1/11, 0, −1/7)", "equivalent_wavevectors": 2, "frequency_cm-1": 58, "speed_km_per_s": 7.2, "lifetime_ps": 27, "percent_of_heat": 1.6}, {"branch": 1, "at": "q = (0, 1/11, 1/7)", "equivalent_wavevectors": 4, "frequency_cm-1": 33, "speed_km_per_s": 3.8, "lifetime_ps": 53, "percent_of_heat": 1.6}, {"branch": 3, "at": "q = (1/11, 0, 0)", "equivalent_wavevectors": 2, "frequency_cm-1": 37, "speed_km_per_s": 6.1, "lifetime_ps": 36, "percent_of_heat": 1.6}], "heat_capacity_weighted_anharmonic_linewidth_percent_of_frequency": 1.1, "cubic_forces_at_classical_thermal_displacements_percent_of_harmonic": 16, "four_phonon_percent_of_heat_carrying_phonons_scattering": 10, "tunnelling_percent_of_conductivity": 2}, "structure": {"cell": {"a": 5.176, "b": 5.104, "c": 7.56, "beta": 98.76}, "sites": [["Mg", "2a", 0, 0, 0], ["P", "4e", 0.2536, 0.206, 0.7536], ["P", "4e", 0.3975, 0.6086, 0.0994]], "relaxed_in": "r²SCAN", "starting_structure": "a measured one from the Crystallography Open Database"}, "ground_state": {"method": "r²SCAN", "program": "dft", "energy_above_hull_meV_per_atom": 0, "magnetic_order": "none"}, "notes_on_the_results": {"notes": ["The direction of the lowest principal value lies 19° from the normal to b and c.", "The conductivity would be 12% higher without four-phonon scattering, and 1% higher in the relaxation-time approximation.", "Our own correction for the longest sound waves, which phono3py's mesh samples poorly, gives 12% of the conductivity.", "Tunnelling isn't calculated again for the mean values without four-phonon scattering, with one isotope of each element and in grains, but is held at 0.18 W/(m K).", "By the fitted force constants, the lowest optical mode at Γ is 128 cm⁻¹, with 82% of its kinetic energy on Mg and 18% on P; and the lowest mode of the waves that double the cell, at q = (0, 0, 1/2), is 77 cm⁻¹, with 85% of its kinetic energy on P (50% on P1 and 35% on P2) and 15% on Mg.", "A separate calculation of its harmonic spectrum, by frozen waves, found no imaginary mode at its own wavevectors.", "The remaining notes are on the crystal's structure and ground state.", "At its size, the gap in r²SCAN is typically 20 to 40% too narrow, by our tests, and can be under half the real one."]}, "run_times": {"this_property": ["Drawing of randomly displaced supercells: 1 s on 4 vCPUs (AMD EPYC).", "r²SCAN single point, 90 runs: from 6 s (50 atoms, 6 k-points) to 13 s (50 atoms, 12 k-points) on 16 vCPUs (AMD EPYC), summing to 14 min.", "r²SCAN single point, 56 runs: from 12 s (30 atoms, 12 k-points) to 23 s (40 atoms, 2×2×2 k-mesh) on 4 vCPUs (AMD EPYC), summing to 15 min.", "r²SCAN DFPT permittivity and Born charges with their ground state (10 atoms, 120 k-points, further k-points of its own for the field's response): 36 s on 16 vCPUs (AMD EPYC).", "phono3py and FourPhonon, phonon Boltzmann transport with three-phonon scattering and randomly sampled four-phonon processes, after a fit of force constants to given forces (10 atoms, 847 three-phonon q-points): 4.4 min on 16 vCPUs (Intel Xeon).", "Together these used 6.1 vCPU-hours."]}}